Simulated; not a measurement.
{"subject": "Diffusion of one Mo adatom on Cu(111) with Ti in a quarter of its top layer", "series": ["Adatoms on Cu(111) with Ti in a quarter of its top layer, in which the adatom changes", "Mo adatoms on Cu(111), with a solute in a quarter of its top layer, in which the solute changes"], "substrate": "The cell has Cu₆₀Ti₄ and one adatom, in 10.07 × 10.07 Å at 60°, and is 21.7 Å high. It was cut from the fcc crystal (a = 3.561 Å in r²SCAN+rVV10), with close-packed rows along x, and its lowest 32 atoms are held. The added element's arrangement is a chosen model, p(2×2), and wasn't compared with others, such as mixed, clustered or misfitted ones. The clean slab was relaxed in each semilocal method, also from one random shake, which found nothing lower by over 0.02 eV. No other reconstruction was tried, whatever the real face does.", "method": {"r²SCAN+rVV10": "Plane-wave PAW in the DFT code, with a cutoff of 450 eV (the middle of a smooth one), 3 × 3 k-points centred on Γ, Gaussian smearing of 0.15 eV extrapolated to zero, and a dipole correction. Spin is collinear, with a free moment. Each site and saddle is converged to 0.03 eV/Å on DFT's own forces, and each saddle's DFT curvature along its path is negative or nearly zero, unless a doubt says otherwise. Forces had an SCF tolerance of 1e-6 eV an atom, which is looser than the default. Each energy had the default, and the program's search for lower electronic states.", "PBEsol": "Converged in the same way at its own lattice constant (+0.1%), with a cutoff of 420 eV. Its points began at r²SCAN+rVV10's, and it had no search of its own for other sites or paths.", "RPBE": "Converged in the same way at its own lattice constant (+3.2%), with a cutoff of 420 eV. Its points began at r²SCAN+rVV10's, and it had no search of its own for other sites or paths.", "search": "The learned potential PET-MAD-S v1.6.0, corrected to this case's 35 r²SCAN+rVV10 points, proposed the structures. From 10 unlike places it found 3 sites and traced 4 paths between sites, and 5 exchanges with one surface atom, of which DFT followed the lowest if it came within about 0.6 eV of the hops. Every energy here is DFT's, but which sites a saddle joins, and the stability of each point in other directions, rest on that corrected potential.", "left_out": "The energies have no zero-point or thermal part, and no spin–orbit coupling. The cell is neutral, and the surface has no defects but those named."}, "known_errors": ["No measurement on a strained, capped, alloyed or partly covered metal was compared. Against 87 measured barriers on flat faces, mostly of metals, r²SCAN+rVV10's median error is 26% (0.08 eV), more often too high than too low, which misses our mark of 20%. Between cases that share an adatom or a substrate and differ by over 0.1 eV, it has the right order in 169 of 186 pairs, with a mean error of 47% of the mean difference. The measurements have errors too, and those of different laboratories sometimes differ severalfold. On the 67 that all three have, the median errors are 25% in r²SCAN+rVV10, 26% in PBEsol and 19% in RPBE.", "Against 26 measured adsorption energies of metal atoms, nearly all on metals, r²SCAN+rVV10's median error is 26% (0.53 eV; always guessing the measured median gives 15%), and it binds too strongly in 21. That misses our mark of 10%.", "A harder search from other starts, begun on another potential, was made for 24 random cases of this sort. It changed none of 31 barriers by over 0.03 eV, and 2 more had a value in only one of the searches. Rearranged structures are only met by chance, and it met one over 0.1 eV below the usual search's lowest in 1 of those cases. In one its lowest site was 1.6 eV (20%) higher.", "In 15 random cases on flat metals, two more layers with a finer k-mesh and more vacuum changed barriers by a mean of 0.01 eV (2% of their mean size) and at most 0.03 eV, and adsorption energies by a mean of 0.04 eV (1% or less of their mean size) and at most 0.14 eV. In 1 case the larger cell gave no barrier. In one more the two cells' lowest sites were unlike structures, 2.8 eV apart.", "In 11 random cases on flat metals, a wider cell changed barriers by a mean of 0.01 eV (3% of their mean size) and at most 0.07 eV, and adsorption energies by a mean of 0.04 eV (1% of their mean size) and at most 0.11 eV. In one more the two cells' lowest sites were unlike structures, 1.1 eV apart."], "meanings": "An adsorption energy is from the clean slab and the free atom, and is negative where the atom binds. A barrier for hopping is the highest saddle on the lowest route that was found from the adatom's lowest site to a copy of it, less that site's energy. A structure counts as rearranged, and not as a site, if an atom of the slab has left its place, or if the adatom lies over 2 Å below where it would touch the slab from above (by covalent radii). In an exchange the adatom takes a surface atom's place, and that atom becomes the adatom. Its barrier also counts from the lowest site.", "doubts": ["Some of these results are doubtful; see the notes after them."], "energies_eV": {"barrier for hopping, in the easiest direction": {"r²SCAN+rVV10": 0.314, "PBEsol": 0.342, "RPBE": 0.368}, "barrier for exchange with a surface atom": {"r²SCAN+rVV10": 0.685, "PBEsol": 0.727, "RPBE": 0.716}, "adsorption energy": {"r²SCAN+rVV10": -2.758, "PBEsol": -3.789, "RPBE": -2.697}}, "agreement_between_methods": ["The barrier for hopping spans 0.054 eV among these 3 methods, or 16% of their mean size.", "The adsorption energy spans 1.092 eV among these 3 methods, or 35% of their mean size.", "Of the easiest hop and exchange, the easiest hop is lower in r²SCAN+rVV10, PBEsol and RPBE.", "They agree on the sign of each energy that more than one of them gives."], "rates_per_second": {"about": "At 25, 100, 250 and 400 °C, for crossing one copy of that saddle from the site that its barrier counts from, by transition-state theory with no tunnelling or recrossing. Every method takes r²SCAN+rVV10's prefactors, which treat the adatom alone, on a held slab, as a quantum harmonic oscillator. The prefactors haven't been checked against measurements, and an error of 0.1 eV in a barrier changes a rate 49-fold at 25 °C and 5.6-fold at 400 °C.", "hopping, in the easiest direction": {"prefactor": "5.9e12, 5.8e12, 5.8e12, 5.8e12 (from vibrations of 2.8, 4.2 and 6.3 THz at the site, and 2.0 and 6.3 THz across the saddle)", "r²SCAN+rVV10": "2.9e7, 3.3e8, 5.5e9, 2.6e10", "PBEsol": "9.7e6, 1.4e8, 2.9e9, 1.6e10", "RPBE": "3.5e6, 6.2e7, 1.6e9, 1.0e10", "fastest_over_slowest": "8.2, 5.4, 3.3, 2.5"}, "exchange with a surface atom": {"prefactor": "5.9e12, 5.8e12, 5.8e12, 5.8e12 (assumed to be that for hopping in the easiest direction, so these rates may be tenfold off or more)", "r²SCAN+rVV10": "1.5e1, 3.3e3, 1.5e6, 4.3e7", "PBEsol": "3.0e0, 8.8e2, 5.7e5, 2.1e7", "RPBE": "4.6e0, 1.2e3, 7.3e5, 2.5e7", "fastest_over_slowest": "5.1, 3.7, 2.5, 2.1"}}, "routes_in_r²SCAN+rVV10": {"barrier for hopping, in the easiest direction": "Routes of this height span the whole plane. On the corrected potential one of them has 3 moves, of 2.0, 1.6 and 1.9 Å, and advances by (-5.0, 0.0) Å.", "barrier for exchange with a surface atom": "On the corrected potential the Ti atom that is pushed out ends 2.2 Å from where the adatom was."}, "sites_and_saddles_in_r²SCAN+rVV10": {"lowest site": {"nearest_neighbours_A": "1 Ti at 2.03", "height_over_the_clean_slab's_outermost_atom_A": 1.63, "most_displaced_atom_of_the_slab": "Ti, by 0.77 Å", "adatom's_Bader_charge_e": -0.02, "adatom's_Hirshfeld_moment_muB": 0.0, "cell's_moment_muB": 0.2, "change_in_the_work_function_eV": -0.46, "atoms_around_the_adatom_A": "Mo 0.00 0.00 0.00; Ti 1.59 -0.93 -0.86; Cu 0.50 1.29 -1.99; Cu -0.88 -1.09 -1.98; Cu -2.04 1.17 -1.80; Cu 2.94 1.19 -1.88; Cu 0.43 -3.16 -1.89; Ti -0.86 3.40 -1.64; Ti -3.39 -0.97 -1.65; Cu -0.85 0.48 -3.95"}, "saddle of the hop": {"energy_over_the_lowest_site_eV": 0.314, "place": "the site atop an atom", "nearest_neighbours_A": "1 Cu at 2.28, 2 Ti at 2.42", "height_over_the_clean_slab's_outermost_atom_A": 1.45, "most_displaced_atom_of_the_slab": "Ti, by 0.60 Å", "adatom's_Bader_charge_e": -0.25, "adatom's_Hirshfeld_moment_muB": 0.21, "change_in_the_work_function_eV": -0.45, "adatom's_rough_share_of_the_motion_along_the_path": 0.57, "atoms_around_the_adatom_A": "Mo 0.00 0.00 0.00; Cu -0.17 -0.10 -2.28; Ti -1.19 1.89 -0.93; Ti 1.04 -1.98 -0.93; Cu 1.19 2.10 -1.64; Cu 2.42 -0.02 -1.64; Cu -1.38 -2.21 -1.60; Cu -2.60 -0.09 -1.60; Cu -0.04 1.53 -3.84; Cu 1.30 -0.80 -3.84"}, "saddle of the exchange": {"energy_over_the_lowest_site_eV": 0.685, "nearest_neighbours_A": "1 Ti at 1.96", "height_over_the_clean_slab's_outermost_atom_A": 1.49, "most_displaced_atom_of_the_slab": "Ti, by 1.60 Å, with its neighbours 1 Mo at 1.96 Å", "adatom's_Bader_charge_e": -0.03, "adatom's_Hirshfeld_moment_muB": 1.08, "cell's_moment_muB": 1.35, "change_in_the_work_function_eV": -0.55, "adatom's_rough_share_of_the_motion_along_the_path": 0.39, "atoms_around_the_adatom_A": "Mo 0.00 0.00 0.00; Ti -1.69 0.98 -0.15; Cu 0.32 -1.66 -1.83; Cu 1.60 0.56 -1.83; Cu -2.10 -1.45 -1.56; Cu 0.21 2.55 -1.56; Cu 2.86 -1.64 -1.76; Cu 0.29 -0.17 -3.82; Cu -3.52 0.58 -1.83; Cu -2.26 2.76 -1.83"}, "end of the exchange": {"energy_over_the_lowest_site_eV": -0.678, "nearest_neighbours_A": "1 Ti at 2.04", "height_over_the_clean_slab's_outermost_atom_A": 0.11, "most_displaced_atom_of_the_slab": "Ti, by 2.08 Å, with its neighbours 1 Mo at 2.04 Å", "place": "in the place of the atom that it pushed out", "adatom's_Bader_charge_e": 0.03, "adatom's_Hirshfeld_moment_muB": -0.05, "cell's_moment_muB": 0.29, "change_in_the_work_function_eV": -0.68, "atoms_around_the_adatom_A": "Mo 0.00 0.00 0.00; Ti 0.96 -0.99 1.50; Cu -1.24 2.17 -0.38; Cu -2.51 -0.04 -0.37; Cu 1.30 2.16 -0.34; Cu -1.21 -2.23 -0.28; Cu 2.57 -0.02 -0.35; Cu 1.29 -2.31 -0.51; Cu 0.04 1.40 -2.40; Cu -1.21 -0.77 -2.39; Cu 1.30 -0.75 -2.42; Cu -2.49 1.42 -2.43; Cu 2.55 1.42 -2.41; Cu 0.01 -2.95 -2.45"}, "other site 1": {"energy_over_the_lowest_site_eV": 0.029, "nearest_neighbours_A": "1 Ti at 2.04", "height_over_the_clean_slab's_outermost_atom_A": 1.59, "most_displaced_atom_of_the_slab": "Ti, by 0.71 Å", "adatom's_Bader_charge_e": -0.01, "adatom's_Hirshfeld_moment_muB": -0.07, "cell's_moment_muB": 0.27, "change_in_the_work_function_eV": -0.41, "atoms_around_the_adatom_A": "Mo 0.00 0.00 0.00; Ti -1.59 0.92 -0.88; Cu -0.51 -1.31 -1.96; Cu 0.88 1.10 -1.96; Cu 2.02 -1.16 -1.75; Cu -2.95 -1.20 -1.84; Cu -0.44 3.16 -1.85; Ti 0.85 -3.41 -1.60; Ti 3.38 0.98 -1.59; Cu -0.44 0.25 -3.88"}}, "clean_surface": {"work_function_eV": {"r²SCAN+rVV10": 4.34, "PBEsol": 4.35, "RPBE": 4.15}, "top_layer's_d_band_centre_from_the_Fermi_level_eV": {"r²SCAN+rVV10": {"Cu": -3.17, "Ti": 0.29}}}, "free_atom": {"moment_muB": {"r²SCAN+rVV10": 6.0, "PBEsol": 6.0, "RPBE": 6.0}}, "notes_on_the_results": {"doubts": ["For the saddle of the hop, the program warned in r²SCAN+rVV10 of cancelled moments."]}, "run_times": ["r²SCAN+rVV10 relaxation of a bulk metal in the DFT code (1 atoms): 8 s on 8 vCPUs (AMD EPYC).", "r²SCAN+rVV10 relaxation of a clean slab (64 atoms): 377 s on 16 vCPUs (AMD EPYC).", "search for sites and paths on the learned potential PET-MAD-S v1.6.0 (65 atoms): 358 s on 8 vCPUs (AMD EPYC).", "r²SCAN+rVV10 single points that steer the search in the DFT code, 8 runs (65 atoms): 153 to 1,101 s each on 16 vCPUs (AMD EPYC, AMD EPYC 9755, Intel Xeon, Intel Xeon 6975P-C).", "search for sites and paths on the learned potential PET-MAD-S v1.6.0, corrected to the DFT points so far, 6 runs (65 atoms): 285 to 679 s each on 8 vCPUs (AMD EPYC, Intel Xeon).", "r²SCAN+rVV10 points that settle a minimum, and its search for lower states, in the DFT code, 3 runs (65 atoms): 1,583 to 1,814 s each on 16 vCPUs (Intel Xeon).", "r²SCAN+rVV10 points that settle a saddle, and its search for lower states, in the DFT code, 2 runs (65 atoms): 899 to 1,741 s each on 16 vCPUs (AMD EPYC).", "r²SCAN+rVV10 single point of a clean slab, with the search for lower states, in the DFT code (64 atoms): 650 s on 16 vCPUs (AMD EPYC).", "r²SCAN+rVV10 states of a free atom in the DFT code (1 atoms): 25 s on 8 vCPUs (AMD EPYC).", "r²SCAN+rVV10 single points for the adatom's vibrations in the DFT code, 2 runs (65 atoms): 812 to 1,769 s each on 16 vCPUs (AMD EPYC).", "PBEsol relaxation of a bulk metal in the DFT code (1 atoms): 7 s on 8 vCPUs (AMD EPYC).", "PBEsol relaxation of a clean slab, 2 runs (64 atoms): 28 to 192 s each on 16 vCPUs (AMD EPYC).", "PBEsol single point of a clean slab, with the search for lower states, in the DFT code (64 atoms): 278 s on 16 vCPUs (AMD EPYC).", "PBEsol states of a free atom in the DFT code (1 atoms): 10 s on 8 vCPUs (AMD EPYC).", "PBEsol points that settle a minimum, and its search for lower states, in the DFT code, 2 runs (65 atoms): 376 to 442 s each on 16 vCPUs (AMD EPYC, Intel Xeon).", "PBEsol points that settle a saddle, and its search for lower states, in the DFT code, 2 runs (65 atoms): 321 to 962 s each on 16 vCPUs (AMD EPYC, Intel Xeon).", "RPBE relaxation of a bulk metal in the DFT code (1 atoms): 6 s on 8 vCPUs (AMD EPYC).", "RPBE relaxation of a clean slab, 2 runs (64 atoms): 33 to 347 s each on 16 vCPUs (AMD EPYC).", "RPBE single point of a clean slab, with the search for lower states, in the DFT code (64 atoms): 312 s on 16 vCPUs (AMD EPYC).", "RPBE states of a free atom in the DFT code (1 atoms): 9 s on 8 vCPUs (AMD EPYC).", "RPBE points that settle a minimum, and its search for lower states, in the DFT code, 2 runs (65 atoms): 518 to 1,026 s each on 16 vCPUs (AMD EPYC, Intel Xeon).", "RPBE points that settle a saddle, and its search for lower states, in the DFT code, 2 runs (65 atoms): 564 to 805 s each on 16 vCPUs (AMD EPYC).", "r²SCAN+rVV10 points that settle a saddle, and its search for lower states, in the DFT code (65 atoms): 65 s on one H100.", "PBEsol points that settle a saddle, and its search for lower states, in the DFT code (65 atoms): 39 s on one H100.", "RPBE points that settle a saddle, and its search for lower states, in the DFT code (65 atoms): 201 s on one H100."]}